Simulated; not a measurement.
{"formula": "Zn3MnS4", "space_group": "P3m1", "property": "phonon spectrum", "method": {"name": "harmonic phonons by finite displacements in r²SCAN", "program": "The DFT code for the forces and phonopy 4.13 for the interpolation, with our own scripts for the force constants and sums", "known_error": "In our tests of r²SCAN on magnetic insulators, mostly with a U, the highest optical frequency at Γ, without any longitudinal shift, was typically 1% from the measured one and at worst 35% (17 crystals), and the entropy, which lacks the spins' part, up to 22% too low (4)."}, "notes": ["The force constants are from frozen waves at 8 distinct wavevectors, on a superlattice that is at least 7 Å across.", "In its magnetic state the force constants repeat in a cell 2 times the primitive one, in which modes are counted.", "The LO–TO splitting is from Born charges and ε∞ found by perturbation theory with PBEsol+U, on the crystal as relaxed in PBEsol+U, with a U of 3.9 eV on Mn, so the longitudinal modes and the highest frequency are less sure than the rest.", "The modes are counted in a larger cell than the crystal's primitive one, and each wave holds several of the crystal's own. So Γ, the zone's boundary and a wave that doubles the cell are here the larger cell's, and no frequency counts as the crystal's value at one of those.", "On a superlattice under 10 Å across the displacements may be off by 5% or more, since it has few of the long waves on which they rest.", "The sums over the modes are given whether or not the crystal survives to each temperature, and leave out anharmonicity, thermal expansion and the spins' part.", "An instability between the calculated wavevectors could be missed, as could a weak one to a uniform strain.", "The Debye temperature is that of a Debye spectrum with the same mean frequency, and can lie far from the usual one, which rests on the sound waves.", "The dispersion's lines are in the reciprocal axes of the conventional cell, and run from Γ up to the wave that doubles the cell in which modes are counted, so each point also has the modes that are folded onto it. A point with * is interpolated, which is least sure for the lowest branches, and can make a real mode imaginary. At ζ = 0 the longitudinal modes have their shift for that direction. On a superlattice under 10 Å across, a low mode with * can be off by half or more, as one was in our test of HfVGe. The moments make some equivalent directions unlike. Each line is only one of those, and its indices don't say which.", "Wavevectors q are in the reciprocal axes of the conventional cell.", "The remaining notes are on the crystal's structure and ground state.", "r²SCAN can choose the wrong magnetic order, or give one to a crystal that really has none."], "caution": "The crystal's structure or ground state is in some doubt; see the notes after the results.", "values": {"has_imaginary_modes": false, "highest_frequency_cm-1": 345, "dispersion_in_the_larger_cell_cm-1": {"(ζ, 0, 0)": {"ζ = 0": [0, 0, 0, 52, 52, 57, 57, 68, 70, 70, 82, 83, 87, 88, 92, 96, 114, 136, 146, 178, 196, 198, 199, 203, 266, 269, 274, 274, 277, 277, 282, 288, 289, 291, 295, 296, 298, 302, 306, 316, 317, 321, 322, 325, 333, 337, 339, 341], "ζ = 1/4*": [48, 59, 67, 69, 76, 79, 81, 86, 89, 94, 96, 106, 113, 114, 116, 121, 124, 162, 164, 165, 188, 189, 191, 196, 276, 280, 282, 284, 288, 290, 291, 292, 295, 297, 297, 300, 304, 306, 309, 313, 314, 318, 323, 326, 329, 330, 331, 337], "ζ = 1/2": [68, 68, 81, 81, 83, 83, 87, 87, 88, 88, 92, 92, 96, 96, 114, 114, 178, 178, 196, 196, 199, 199, 202, 202, 282, 282, 289, 289, 290, 290, 295, 295, 297, 297, 302, 302, 304, 304, 309, 309, 318, 318, 324, 324, 327, 327, 335, 335]}, "(ζ, ζ, 0)": {"ζ = 0": [0, 0, 0, 52, 52, 57, 57, 68, 70, 70, 82, 83, 87, 88, 92, 96, 114, 136, 146, 178, 196, 198, 199, 203, 266, 269, 274, 274, 277, 277, 282, 287, 288, 290, 295, 298, 300, 303, 307, 315, 317, 321, 322, 325, 334, 337, 337, 341], "ζ = 1/3*": [66, 67, 76, 77, 79, 81, 88, 92, 94, 100, 105, 107, 120, 122, 124, 124, 130, 168, 169, 177, 183, 190, 192, 199, 279, 283, 283, 285, 290, 291, 293, 295, 296, 300, 303, 305, 306, 309, 311, 314, 315, 318, 320, 326, 328, 330, 332, 337], "ζ = 1/2": [68, 68, 81, 81, 83, 83, 87, 87, 88, 88, 92, 92, 96, 96, 114, 114, 178, 178, 196, 196, 199, 199, 202, 202, 282, 282, 289, 289, 290, 290, 295, 295, 297, 297, 302, 302, 304, 304, 309, 309, 318, 318, 324, 324, 327, 327, 335, 335]}, "(0, 0, ζ)": {"ζ = 0": [0, 0, 0, 52, 52, 57, 57, 68, 70, 70, 82, 83, 87, 88, 92, 96, 114, 136, 146, 178, 196, 198, 199, 203, 266, 266, 274, 274, 277, 277, 282, 288, 290, 292, 295, 298, 301, 303, 308, 316, 317, 321, 322, 325, 332, 334, 337, 345], "ζ = 1/4*": [16, 16, 39, 44, 44, 61, 62, 69, 69, 70, 80, 81, 89, 92, 92, 95, 111, 112, 165, 181, 195, 195, 197, 202, 266, 266, 274, 274, 277, 277, 282, 289, 290, 292, 294, 298, 299, 303, 309, 316, 317, 321, 322, 326, 333, 334, 338, 345], "ζ = 1/2": [28, 29, 34, 34, 64, 64, 68, 68, 72, 73, 77, 80, 83, 87, 90, 92, 102, 106, 178, 188, 189, 190, 197, 202, 266, 266, 274, 274, 277, 277, 282, 290, 290, 292, 292, 298, 298, 304, 310, 316, 317, 321, 321, 328, 332, 337, 338, 345]}}, "density_of_states": {"bin_width_cm-1": 20, "percent_of_modes": [0, 1, 2, 9, 13, 8, 2, 2, 4, 9, 0, 0, 0, 3, 20, 14, 12, 0]}, "mean_frequency_cm-1": 210, "mean_frequency_by_element_cm-1": {"Zn": 148, "Mn": 168, "S": 267}, "debye_temperature_of_the_mean_frequency_K": 403, "widest_gap_cm-1": 63, "branch_groups": [{"branches": 24, "range_cm-1": [0, 203], "kinetic_energy_percent": {"Zn": 63, "Mn": 18, "S": 18}}, {"branches": 24, "range_cm-1": [266, 345], "kinetic_energy_percent": {"S": 82, "Zn": 12}}], "zero_point_energy_meV_per_atom": 39.1, "vibrational_free_energy_meV_per_atom": {"50 K": 39, "100 K": 35, "200 K": 19, "298 K": -7, "600 K": -129, "1000 K": -349}, "vibrational_entropy_J_per_K_mol_atoms": {"50 K": 3.2, "100 K": 9.6, "200 K": 21.2, "298 K": 29.8, "600 K": 46.3, "1000 K": 58.8}, "isochoric_heat_capacity_J_per_K_mol_atoms": {"50 K": 6.0, "100 K": 12.9, "200 K": 20.2, "298 K": 22.5, "600 K": 24.3, "1000 K": 24.7}, "isochoric_specific_heat_at_298_K_J_per_g_K": 0.476, "mean_on_site_force_constant_N_per_m": {"Zn": 108, "Mn": 121, "S": 148}, "rms_displacement_along_one_axis_at_298_K_Å": {"Zn": 0.109, "Mn": 0.116, "S": 0.099}, "rms_displacement_along_one_axis_at_0_K_Å": {"Zn": 0.048, "Mn": 0.051, "S": 0.051}, "rms_displacement_by_axis_at_298_K_Å": {"Zn": {"c": 0.11, "perpendicular to c": 0.108}, "Mn": {"c": 0.108, "perpendicular to c": 0.12}, "S": {"c": 0.098, "perpendicular to c": 0.1}}}, "structure": {"cell": {"a": 3.825, "c": 12.655}, "sites": [["Zn", "1a", 0, 0, 0], ["Zn", "1a", 0, 0, 0.4919], ["Zn", "1b", "1/3", "2/3", 0.2459], ["Mn", "1b", "1/3", "2/3", 0.745], ["S", "1a", 0, 0, 0.307], ["S", "1a", 0, 0, 0.8152], ["S", "1b", "1/3", "2/3", 0.0609], ["S", "1b", "1/3", "2/3", 0.5542]], "relaxed_in": "r²SCAN", "starting_structure": "a calculated one from the Materials Project"}, "ground_state": {"method": "r²SCAN", "program": "dft", "energy_above_hull_meV_per_atom": 10, "magnetic_order": "antiferromagnetic"}, "notes_on_the_results": {"notes": ["At Γ the optical modes are at 52, 52, 57, 57, 68, 70, 70, 82, 83, 87, 88, 92, 96, 114, 136, 146, 178, 196, 198, 199, 203, 266, 266, 273, 274, 274, 277, 277, 282, 288, 290, 292, 295, 298, 301, 303, 308, 316, 317, 321, 322, 325, 334, 337 and 341 cm⁻¹. That is without the field of a longitudinal wave, with which the highest is 345 cm⁻¹.", "On the zone's boundary, where a wave doubles the cell, the lowest mode at each point is 28 cm⁻¹ at q = (0, 0, 1/2), 54 cm⁻¹ at q = (1/4, 0, 0), 60 cm⁻¹ at q = (1/4, 0, 1/2), 68 cm⁻¹ at q = (1/2, 0, 0), 71 cm⁻¹ at q = (0, 1/2, 1/2), 77 cm⁻¹ at q = (1/4, 1/4, 0) and 78 cm⁻¹ at q = (1/4, 1/4, 1/2). The softest has 66% of its kinetic energy on Zn and 32% on S, and moves the atoms mostly perpendicular to c.", "The forces are those of its calculated antiferromagnetic order at 0 K.", "The remaining notes are on the crystal's structure and ground state.", "A non-collinear magnetic order, of which none was calculated, is likely to be lower.", "In its magnetic order, a distortion shifts atoms by up to 0.03 Å, which is averaged out in the structure that is given.", "Without a U, the gap in r²SCAN of a compound with moments on an open d shell can be several times too narrow."]}, "run_times": {"this_property": ["r²SCAN single point, 217 runs (spin-polarised): from 19 s (32 atoms, 24 k-points) to 81 s (64 atoms, 12 k-points) on 16 vCPUs, summing to 2.2 h.", "PBEsol+U single point, 2 runs (32 atoms, spin-polarised): 34 s (18 k-points) and 2.4 min (64 k-points) on 4 vCPUs (Intel Xeon).", "PBEsol+U relaxation (32 atoms, 18 k-points, spin-polarised, 5 steps): 57 s on 4 vCPUs (Intel Xeon Platinum 8488C).", "PBEsol+U single point with band energies, 2 runs (32 atoms, 64 k-points, spin-polarised): 36 s (bands at 5 k-points) and 44 s (bands at 44 k-points) on 16 vCPUs (AMD EPYC).", "PBEsol+U DFPT permittivity and Born charges with their ground state (32 atoms, 25 k-points, further k-points of its own for the field's response, spin-polarised): 3.2 min on 16 vCPUs (AMD EPYC).", "phonopy, phonon spectrum and thermal properties from given force constants (16 atoms): 3 s on 4 vCPUs (AMD EPYC).", "phonopy, phonon density of states from given force constants (16 atoms): 2 s on 4 vCPUs (AMD EPYC).", "phonopy, phonon dispersion from given force constants (16 atoms): 1 s on 4 vCPUs (AMD EPYC).", "Together these used 36 vCPU-hours."]}}